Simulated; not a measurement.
{"formula": "Rb2OsBr5Cl", "space_group": "I4mm", "property": "orbital make-up of the electronic states", "method": {"name": "r²SCAN+rVV10, with Löwdin's projections of the states", "program": "our DFT code", "known_error": "In our tests on 61 crystals, our DFT code and VASP agreed within 0.05 eV on a centre and 1 point on a share nine times in ten, but another choice of orbitals often changes a share by 10 to 60% of itself, and typically moves a centre by 0.1 eV, or by 0.3 for an early metal's d and 0.7 for a metal's p."}, "notes": ["Our DFT code projects the states on free atoms' orbitals, made orthogonal by Löwdin's method, and our own script averages over energy, so counts and shares are approximate.", "A shell's centre is the mean energy of the middle 80% of its filled states, over all its element's atoms, and its marks are the means around their 10% and 90% points. Its count includes its share of the bonds, so a formally empty shell has one too.", "Energies are from the valence-band top, and states are counted down to −12 eV, or −17 for Rb 4p, Br 4p and Cl 3p. A shell may have gaps between its marks, so its centre is a mean and needn't be a level. Weight in a distant band can pull a mark far out, and the centre too.", "The shares of the highest filled and the lowest empty state are means over any states that are degenerate with them. Those within 0.3 eV can differ, since a flatter band nearby can outweigh that state.", "The rest of the states lies in shells that aren't named, such as most elements' outer s, or in no orbital, as between the atoms. Most metals' empty p shells aren't projected on, so their neighbours' counts and shares take in part of that weight.", "These states are calculated without spin–orbit coupling, which would split Br 4p, Os 5d and Rb 4p, and could mix or swap the make-up of the band edges.", "The remaining notes are on the crystal's structure and ground state.", "Without a U, the gap in r²SCAN+rVV10 of a compound with moments on an open d shell can be several times too narrow.", "With spin–orbit coupling a gap in r²SCAN+rVV10 is usually too narrow, so it needn't be nearer the real one than the gap without.", "The magnetic orders were compared without spin–orbit coupling, which is strong on Os, and can change which is lowest.", "r²SCAN+rVV10 can choose the wrong magnetic order, or give one to a crystal that really has none."], "caution": "The crystal's structure or ground state is in some doubt; see the notes after the results.", "structure": {"cell": {"a": 7.46, "c": 9.812}, "sites": [["Rb", "4b", 0, 0.5, 0], ["Os", "2a", 0, 0, 0.2508], ["Br", "2a", 0, 0, 0.0008], ["Br", "8c", 0.238, 0.238, 0.25], ["Cl", "2a", 0, 0, 0.4866]], "relaxed_in": "r²SCAN+rVV10", "starting_structure": "a calculated one from the Alexandria database"}, "values": {"filled_shells": {"Rb 4p": {"electrons_per_atom": 6.0, "centre_eV": -10.42, "lower_mark_eV": -10.5, "upper_mark_eV": -10.4}, "Os 5d": {"electrons_per_atom": 6.2, "centre_eV": -3.42, "lower_mark_eV": -5.2, "upper_mark_eV": -0.5}, "Br 4p": {"electrons_per_atom": 5.4, "centre_eV": -2.8, "lower_mark_eV": -4.8, "upper_mark_eV": -1.4}, "Cl 3p": {"electrons_per_atom": 5.4, "centre_eV": -3.63, "lower_mark_eV": -5.7, "upper_mark_eV": -1.8}}, "shares_within_0.3_eV_of_the_valence_band_top_percent": {"Os 5d": 63, "Br 4p": 35, "the rest": 2}, "shares_within_0.3_eV_of_the_conduction_band_bottom_percent": {"Os 5d": 70, "Br 4p": 19, "Cl 3p": 8, "the rest": 3}, "shares_of_the_highest_filled_state_percent": {"Os 5d": 61, "Br 4p": 38, "the rest": 1}, "shares_of_the_lowest_empty_state_percent": {"Os 5d": 72, "Br 4p": 16, "Cl 3p": 7, "the rest": 4}}, "ground_state": {"method": "r²SCAN+rVV10", "program": "our DFT code", "energy_above_hull_meV_per_atom": 0, "magnetic_order": "antiferromagnetic"}, "notes_on_the_results": {"notes": ["The highest energy at which Rb 4p holds most of the states is −10.36 eV, and the next band begins 4.05 eV above that.", "The remaining notes are on the crystal's structure and ground state.", "By the formula's charges, its Os has four 5d electrons, and in an octahedron spin–orbit coupling usually leaves such an ion with no moment (J = 0). So the real crystal may well have no moments on Os, and no order of them. In our tests K₂OsBr₆ and Ba₂YIrO₆ kept their moments even with the coupling, though both are really non-magnetic (Warzanowski et al., doi:10.1103/PhysRevB.108.125120, 2023; and Hammerath et al., arXiv:1707.06027, 2017)."]}, "run_times": {"this_property": ["Our DFT code, r²SCAN+rVV10 single point with density of states (18 atoms, 48 k-points, 384-point k-mesh for the density of states, spin-polarised): 2.4 min on 16 vCPUs (Intel Xeon)."]}}